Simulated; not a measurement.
{"formula": "InGaF6", "space_group": "R-3", "property": "lattice thermal conductivity", "of": {"temperature_K": 300}, "method": {"name": "the phonons' Boltzmann equation with three-phonon, four-phonon and isotope scattering, and wave-like tunnelling between branches, on forces from r²SCAN", "program": "The DFT code, phono3py 4.13 and FourPhonon 1.3, with our own scripts for the force constants", "known_error": "In our test of r²SCAN near 300 K on 44 crystals that are bonded in three dimensions, it lay typically 13% above single crystals' measured values and 50% above polycrystals', and one in ten was off by a factor of 2."}, "notes": ["In and Ga are ordered here on sites with like surroundings, over which a real sample may mix them at random. The conductivity is the ordered model's. Scattering by disorder is left out, so the disordered alloy's may be several times lower, above all where it mixes unlike masses.", "The conductivity is a mean over directions, for the perfect lattice as it is at 0 K, whether or not that survives to this temperature.", "The force constants were fitted to the forces in 170 randomly displaced supercells, with Born charges found by perturbation theory with r²SCAN.", "The strongest bonds set the cubic forces' share, which says little of a loosely held atom.", "The carriers' medians are weighted by the heat that each mode carries, and that of the free path needn't be the product of the other two. These medians follow whichever modes still carry the heat, so more scattering can raise them.", "Branches are counted from the lowest at each wavevector.", "The phonons' mesh has 1,089 wavevectors, and a listed mode's share of the heat is that of all its equivalent wavevectors together. The modes nearest Γ also stand for the longer waves that the mesh misses, so their shares, and those of the lowest frequencies, depend on the mesh.", "Tunnelling between branches is in the conductivity, and is left out of the shares of the heat and of the medians.", "Wavevectors q are in the reciprocal axes of the conventional cell.", "The remaining notes are on the crystal's structure and ground state.", "The gap of a halide in r²SCAN is typically 25 to 35% too narrow, by our tests."], "structure": {"cell": {"a": 5.102, "c": 13.812}, "sites": [["In", "3a", 0, 0, 0], ["Ga", "3b", 0, 0, 0.5], ["F", "18f", 0.0191, 0.3793, 0.246]], "relaxed_in": "r²SCAN", "starting_structure": "a calculated one from the Alexandria database"}, "values": {"conductivity_W_per_m_K": 6.6, "conductivity_by_axis_W_per_m_K": {"a": 5.8, "b": 5.8, "c": 8.1}, "isotopically_pure_conductivity_W_per_m_K": 6.6, "conductivity_in_100_nm_grains_W_per_m_K": 4.7, "conductivity_by_axis_within_one_100_nm_grain_W_per_m_K": {"a": 4.3, "b": 4.3, "c": 5.6}, "frequency_below_which_heat_is_carried_in_100_nm_grains_cm-1": {"50%": 65, "90%": 228}, "percent_of_heat_by_the_lowest_three_branches_in_100_nm_grains": 82, "lattice_thermal_diffusivity_mm2_per_s": 2.5, "isochoric_heat_capacity_MJ_per_m3_K": 2.65, "heat_carriers": {"median_free_path_nm": 24, "median_speed_km_per_s": 3.1, "median_lifetime_ps": 8.0, "percent_of_heat_capacity_that_carries_half_the_heat": 1.6}, "frequency_below_which_heat_is_carried_cm-1": {"50%": 55, "90%": 156}, "percent_of_heat_by_frequency_cm-1": {"0 to 50": 44, "50 to 100": 40, "100 to 150": 5, "150 to 200": 3, "200 to 250": 1, "250 to 300": 1, "300 to 350": 1, "over 350": 4}, "percent_of_heat_by_branch": {"1": 35, "2": 35, "3": 17, "4": 1, "5": 1, "6": 1, "7 to 24": 10}, "modes_that_carry_the_most_heat": [{"branch": 2, "at": "q = (1/11, 0, 0)", "equivalent_wavevectors": 6, "frequency_cm-1": 20, "speed_km_per_s": 4.3, "lifetime_ps": 55, "percent_of_heat": 5.8}, {"branch": 1, "at": "q = (1/11, 0, 0)", "equivalent_wavevectors": 6, "frequency_cm-1": 17, "speed_km_per_s": 3.7, "lifetime_ps": 64, "percent_of_heat": 5.0}, {"branch": 3, "at": "q = (1/11, 0, 0)", "equivalent_wavevectors": 6, "frequency_cm-1": 29, "speed_km_per_s": 5.0, "lifetime_ps": 23, "percent_of_heat": 3.3}, {"branch": 2, "at": "q = (0, 1/11, 1/3)", "equivalent_wavevectors": 6, "frequency_cm-1": 27, "speed_km_per_s": 3.6, "lifetime_ps": 43, "percent_of_heat": 3.2}, {"branch": 1, "at": "q = (0, 1/11, 1/3)", "equivalent_wavevectors": 6, "frequency_cm-1": 22, "speed_km_per_s": 2.5, "lifetime_ps": 45, "percent_of_heat": 1.7}, {"branch": 3, "at": "q = (1/11, 0, 1/3)", "equivalent_wavevectors": 6, "frequency_cm-1": 47, "speed_km_per_s": 4.5, "lifetime_ps": 11, "percent_of_heat": 1.3}, {"branch": 2, "at": "q = (2/11, −1/11, 1/3)", "equivalent_wavevectors": 6, "frequency_cm-1": 41, "speed_km_per_s": 4.2, "lifetime_ps": 16, "percent_of_heat": 1.3}, {"branch": 3, "at": "q = (0, 0, 1/3)", "equivalent_wavevectors": 2, "frequency_cm-1": 37, "speed_km_per_s": 4.4, "lifetime_ps": 24, "percent_of_heat": 1.3}], "heat_capacity_weighted_anharmonic_linewidth_percent_of_frequency": 2.8, "cubic_forces_at_classical_thermal_displacements_percent_of_harmonic": 19, "four_phonon_percent_of_heat_carrying_phonons_scattering": 10, "tunnelling_percent_of_conductivity": 5}, "ground_state": {"method": "r²SCAN", "program": "dft", "energy_above_hull_meV_per_atom": 0, "magnetic_order": "none"}, "notes_on_the_results": {"notes": ["The conductivity would be 11% higher without four-phonon scattering, and 1% lower in the relaxation-time approximation.", "Our own correction for the longest sound waves, which phono3py's mesh samples poorly, gives 10% of the conductivity.", "The grains' walls are taken to scatter every phonon. The conductivity in grains includes 0.33 W/(m K) of tunnelling, which was calculated again with the walls' scattering added to the modes' widths. The values by axis within one grain include tunnelling.", "Tunnelling isn't calculated again for the mean values without four-phonon scattering and with one isotope of each element, but is held at 0.33 W/(m K).", "By the fitted force constants, the lowest optical mode at Γ is 134 cm⁻¹, with 100% of its kinetic energy on F; and the lowest mode of the waves that double the cell, at q = (0, 1/2, 1), is 58 cm⁻¹, with 45% of its kinetic energy on In, 28% on F and 27% on Ga. A mode can be low because its atoms are heavy, so these shares needn't show which atom is held most loosely.", "A separate calculation of its harmonic spectrum, by frozen waves, found no imaginary mode at its own wavevectors."]}, "run_times": {"this_property": ["Drawing of randomly displaced supercells: 1 s on 4 vCPUs (AMD EPYC).", "r²SCAN single point, 174 runs: from 8 s (24 atoms, 12 k-points) to 28 s (40 atoms, 12 k-points) on 4 vCPUs (AMD EPYC), summing to 46 min.", "r²SCAN DFPT permittivity and Born charges with their ground state (8 atoms, 98 k-points, further k-points of its own for the field's response): 8 s on 16 vCPUs (AMD EPYC).", "phono3py and FourPhonon, phonon Boltzmann transport with three-phonon scattering and randomly sampled four-phonon processes, after a fit of force constants to given forces (8 atoms, 1,089 three-phonon q-points): 4.2 min on 16 vCPUs (AMD EPYC).", "Together these used 4.2 vCPU-hours."]}}